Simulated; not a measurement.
{"formula": "MgB7", "space_group": "Imma", "property": "Seebeck coefficient against doping and temperature", "of": {"carriers": "holes"}, "method": {"name": "Boltzmann equation at a constant relaxation time, on HSE06's bands with spin–orbit coupling, as our own script fitted them to its levels and r²SCAN's", "program": "The DFT code and BoltzTraP2 26.3.1", "known_error": "In our only tests with gaps over 1 eV in r²SCAN, on three oxides and TiCoSb, whose gaps reach 2.2 eV, it fell short of all 14 measured coefficients, typically by a third."}, "notes": ["BoltzTraP2 interpolated the bands from 443 k-points that symmetry leaves distinct, and misses further points near the edges by about 1 meV.", "Each mass is that of one parabolic band with as many holes and the same conductivity or Seebeck coefficient.", "The values without an axis are for grains of all orientations side by side.", "While one sign of carrier conducts, the coefficient depends on how the relaxation time changes with energy, and not on its length. The second set of values has scattering in proportion to the density of states, which in doped crystals missed measurements by more, nearly always falling short, and sometimes had the wrong sign.", "The highest power factor is sought among the dopings of 10¹⁷ to 10²¹ per cm³ that give the coefficient the carriers' own sign, and leave the Fermi level within 0.5 eV of the gap.", "Doping only moves the Fermi level in the static crystal's bands, which is crude at 10²¹ per cm³. Phonon drag and polarons are left out, and whether the crystal can be so doped or so heated isn't calculated.", "The remaining notes are on the crystal's structure and ground state.", "The gap in r²SCAN is typically 20 to 30% too narrow, by our tests."], "values": {"net_doping_per_cm3": [1e+18, 1e+19, 1e+20, 1e+21], "seebeck_coefficient_microvolt_per_K": {"300 K": [633, 435, 240, 70], "600 K": [706, 508, 311, 124], "900 K": [750, 552, 354, 164]}, "seebeck_coefficient_with_scattering_by_density_of_states_microvolt_per_K": {"300 K": [585, 388, 200, 39], "600 K": [663, 465, 268, 83], "900 K": [706, 508, 310, 119]}, "seebeck_coefficient_by_axis_microvolt_per_K": {"a": {"300 K": [628, 430, 240, 90], "600 K": [726, 528, 332, 151], "900 K": [775, 577, 379, 188]}, "b": {"300 K": [629, 431, 236, 61], "600 K": [697, 499, 301, 112], "900 K": [741, 542, 345, 155]}, "c": {"300 K": [645, 446, 247, 66], "600 K": [702, 504, 305, 111], "900 K": [738, 540, 342, 147]}}, "conductivity_over_relaxation_time_1e18_per_ohm_m_s": {"300 K": [0.029, 0.29, 2.9, 26], "600 K": [0.025, 0.25, 2.5, 22], "900 K": [0.021, 0.21, 2.1, 19]}, "conductivity_over_relaxation_time_by_axis_1e18_per_ohm_m_s": {"a": {"300 K": [0.022, 0.22, 2.1, 21], "600 K": [0.021, 0.21, 2.1, 20], "900 K": [0.02, 0.2, 1.9, 19]}, "b": {"300 K": [0.039, 0.39, 3.9, 33], "600 K": [0.033, 0.33, 3.2, 27], "900 K": [0.027, 0.27, 2.6, 22]}, "c": {"300 K": [0.025, 0.25, 2.6, 24], "600 K": [0.023, 0.23, 2.2, 19], "900 K": [0.018, 0.18, 1.8, 15]}}, "fermi_level_below_the_valence_band_top_eV": {"300 K": [-0.12, -0.06, 0.0, 0.12], "600 K": [-0.31, -0.19, -0.06, 0.09], "900 K": [-0.51, -0.33, -0.15, 0.06]}, "conductivity_mass_in_electron_masses": {"300 K": [0.98, 0.98, 0.98, 1.1], "600 K": [1.1, 1.1, 1.1, 1.3], "900 K": [1.3, 1.3, 1.3, 1.5]}, "seebeck_mass_in_electron_masses": {"300 K": [3.0, 3.0, 2.9, 2.4], "600 K": [2.6, 2.6, 2.6, 2.3], "900 K": [2.4, 2.4, 2.4, 2.3]}, "highest_power_factor_over_relaxation_time_1e10_W_per_m_K2_s": {"300 K": 20, "600 K": 37, "900 K": 51}, "doping_at_that_power_factor_per_cm3": {"300 K": 3e+20, "600 K": 5e+20, "900 K": 9e+20}, "seebeck_coefficient_at_that_power_factor_microvolt_per_K": {"300 K": 158, "600 K": 174, "900 K": 176}, "gap_of_these_bands_eV": 2.16}, "structure": {"cell": {"a": 5.957, "b": 10.436, "c": 8.1}, "sites": [["Mg", "4c", 0.25, 0.25, 0.25], ["Mg", "4e", 0, 0.25, 0.6348], ["B", "8h", 0, 0.0825, 0.1761], ["B", "8h", 0, 0.1411, 0.3843], ["B", "8h", 0, 0.1662, 0.9755], ["B", "16j", 0.1557, 0.0637, 0.8368], ["B", "16j", 0.2468, 0.078, 0.0447]], "relaxed_in": "r²SCAN", "starting_structure": "a measured one from the Crystallography Open Database"}, "ground_state": {"method": "r²SCAN", "program": "dft", "energy_above_hull_meV_per_atom": 0, "magnetic_order": "none"}, "notes_on_the_results": {"notes": ["The bands are r²SCAN's, corrected by a fit to HSE06's own levels at 38 k-points. Near the edges the fit misses a point that is left out of it by about 7 meV, on average.", "The bands have a gap of 2.16 eV, against a gap of 1.69 eV in r²SCAN with spin–orbit coupling.", "Within 0.3 eV of their top, the valence bands have maxima at a point near k = (0.15, 1, 0.01) (2 valleys), at the zone-boundary point k = (0, 0.5, 0.5) (2 valleys, 0.01 eV lower), at the zone-boundary point k = (0, 1, 0) (one valley, 0.06 eV lower), at a point near k = (0.04, 0, 0.23) (one valley, 0.21 eV lower) and further off at other points. Here k is in the reciprocal axes of the conventional cell. Near the conduction band's bottom the fit misses one of HSE06's own levels by 26 meV. Valleys with a barrier of under 15 meV between them count as one."]}, "run_times": {"this_property": ["r²SCAN+SOC single point with band energies, 8 runs (32 atoms, 45 k-points): from 48 s (bands at 7 k-points) to 4.6 min (bands at 96 k-points) on 16 vCPUs, summing to 14 min.", "Gaussian-process model of a hybrid's correction to the bands, 3 runs: 2 to 3 s each on 4 vCPUs (Intel Xeon), summing to 7 s.", "HSE06+SOC single point with band energies, 3 runs (32 atoms, 3×3×3 k-mesh, light settings): from 6.2 min to 16 min (both of those: bands at 9 k-points) on 16 vCPUs, summing to 36 min.", "BoltzTraP2, band interpolation and Boltzmann transport (32 atoms, 10 bands, 443 irreducible k-points): 5 s on 4 vCPUs (Intel Xeon).", "BoltzTraP2, band interpolation and search for valleys (32 atoms, 10 bands, 443 irreducible k-points): 3 s on 4 vCPUs (Intel Xeon).", "Together these used 13 vCPU-hours."]}}